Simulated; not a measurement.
{"formula": "RaPaO2N", "space_group": "P4/mmm", "property": "refractive index and optical absorption", "method": {"name": "r²SCAN with spin–orbit coupling, by independent particles, with the shift that would give HSE06's gap without the coupling, and without excitons, local fields or phonons", "program": "dft", "known_error": "In our tests it missed 15 measured gaps of compounds of Tl, Pb or Bi by 0.4 eV on average, mostly too low, and eight refractive indices were 4% too high."}, "notes": ["Each transition is smeared by 0.1 eV, which limits how well an onset is placed.", "r²SCAN misplaces the f levels of Pa, so the transitions from or to them are unreliable.", "The remaining notes are on the crystal's structure and ground state.", "Nearly all the compounds of Ra from which the hull is built are copies of like elements' compounds, so a missing competing phase is likelier than usual.", "Few compounds of Pa have been made, so a missing competing phase is likelier than usual.", "Where empty 5f levels set the gap, that in r²SCAN can be far narrower than a hybrid functional's, and we haven't tested it against measurement.", "With spin–orbit coupling a gap in r²SCAN is usually too narrow, so it needn't be nearer the real one than the gap without."], "values": {"refractive_index_at_long_wavelengths": 2.22, "electronic_permittivity": 4.94, "refractive_index_at_589_nm": 2.29, "refractive_index_at_589_nm_by_polarisation": {"across c": 2.19, "along c": 2.49}, "birefringence_at_long_wavelengths": 0.27, "birefringence_at_589_nm": 0.307, "abbe_number": 24, "onset_of_direct_absorption_at_1_per_μm_eV": 3.95, "onset_above_band_gap_eV": 0.99, "onset_of_direct_absorption_at_10_per_μm_eV": 4.36, "direct_absorption_at_589_nm_per_μm": 0, "efficiency_of_an_ideal_solar_cell_0.5_μm_thick_by_direct_absorption_percent": 0.6}, "structure": {"cell": {"a": 4.505, "c": 4.365}, "sites": [["Ra", "1a", 0, 0, 0], ["Pa", "1d", 0.5, 0.5, 0.5], ["O", "2e", 0, 0.5, 0.5], ["N", "1c", 0.5, 0.5, 0]], "relaxed_in": "r²SCAN", "starting_structure": "a guess, made by putting other elements into a known structure and scaling its cell"}, "ground_state": {"method": "r²SCAN", "program": "dft", "energy_above_hull_meV_per_atom": 0, "magnetic_order": "none"}, "notes_on_the_results": {"notes": ["Every transition is moved up by 1.15 eV, which without the coupling would make the least direct gap 3.46 eV, as in HSE06. The coupling narrows r²SCAN's least direct gap by 0.21 eV, to 2.10 eV, which the shift makes 3.25 eV. It narrows r²SCAN's band gap by 0.38 eV, and the same change turns the 3.33 eV in HSE06 into 2.96 eV.", "Direct absorption that is under 1 per μm, but can still matter in a thick piece, begins at the least direct gap of 3.25 eV.", "The polarisations' onsets lie close together: their spread, from where one reaches 1 per μm to where all do, is 0.02 eV.", "Up to 10 eV, the mean ε₂, smoothed by 0.1 eV, has peaks of 6.8 at 6.5 eV and 6.5 at 8.7 eV.", "Sunlight (AM1.5G) offers 2.1 mA/cm² above the band gap of 2.96 eV, of which a film 500 nm thick on a mirror, with no reflection at its front, absorbs 0.2 by direct transitions. With only the radiative loss of a perfect absorber with that gap, a film's efficiency would be 0.6%.", "Without the coupling, by the same functional and shift, absorption would reach 1 per μm at 4.01 eV, which is 0.68 eV above its band gap of 3.33 eV; the spread between polarisations would be 0.33 eV; the index at 589 nm would be 2.30; the Abbe number would be 24.1; a film's efficiency would be 0.1%."]}, "run_times": {"this_property": ["r²SCAN single point (5 atoms, 96 k-points): 6 s on 4 vCPUs (Intel Xeon).", "HSE06 single point with band energies (5 atoms, 108 k-points, bands at 3 k-points): 65 s on 16 vCPUs (Intel Xeon).", "r²SCAN+SOC single point with band energies (5 atoms, 96 k-points, with a search for the band edges over many further k-points): 23 s on 16 vCPUs (Intel Xeon).", "r²SCAN+SOC single point with independent-particle optics (5 atoms, 250 k-points, 54,000-point k-mesh for the optics, 72 empty bands): 24 min on 32 vCPUs (Intel Xeon).", "r²SCAN single point with independent-particle optics (5 atoms, 250 k-points, 54,000-point k-mesh for the optics, 36 empty bands): 5.5 min on 16 vCPUs (Intel Xeon).", "r²SCAN single point with independent-particle optics (5 atoms, 180 k-points, 36 empty bands, k·p interpolation between the k-points): 86 s on 4 vCPUs (Intel Xeon).", "Together these used 15 vCPU-hours."]}}